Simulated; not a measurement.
{"formula": "YMnB4", "space_group": "Pbam", "property": "Bader charges", "method": {"name": "r²SCAN, with Bader's analysis of the density", "program": "our DFT code", "known_error": "In our tests on over 100 crystals, our DFT code's and VASP's mean charges of an element differed by 0.01 e in the median, and by about 0.3 e at most, in perchlorates, where our DFT code's match a calculation with all the electrons."}, "notes": ["A Bader charge is not an oxidation state: in a salt it's usually smaller, and in an alloy it also counts how the atoms share the space.", "Our own script averages the atoms' charges, and gives any maximum of the density on a bond between two like atoms of a non-metal or metalloid to those atoms.", "Electrons between the atoms, as in an electride, count as an atom's unless the density has a maximum there.", "The remaining notes are on the crystal's structure and ground state.", "r²SCAN can give a metal moments that are too large, or that the real one lacks, and can choose the wrong order."], "structure": {"cell": {"a": 5.943, "b": 11.519, "c": 3.406}, "sites": [["Y", "4g", 0.1269, 0.1508, 0], ["Mn", "4g", 0.1327, 0.4138, 0], ["B", "4h", 0.0234, 0.6909, 0.5], ["B", "4h", 0.1122, 0.5466, 0.5], ["B", "4h", 0.1375, 0.9678, 0.5], ["B", "4h", 0.2158, 0.8151, 0.5]], "relaxed_in": "r²SCAN", "starting_structure": "a calculated one from the Materials Project"}, "values": {"mean_charges_e": {"Y": 1.76, "Mn": 0.7, "B": -0.61}, "mean_basin_volumes_Å3": {"Y": 12.4, "Mn": 9.7, "B": 9.1}}, "ground_state": {"method": "r²SCAN", "program": "our DFT code", "energy_above_hull_meV_per_atom": 0, "magnetic_order": "antiferromagnetic"}, "run_times": {"this_property": ["Our DFT code, r²SCAN single point with Bader charges (48 atoms, 240 k-points, spin-polarised): 4.6 min on 16 vCPUs (Intel Xeon)."]}}